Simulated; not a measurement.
{"formula": "ScFeGa5", "space_group": "P4/mmm", "property": "electric field gradients and quadrupole couplings", "method": {"name": "r²SCAN", "program": "dft", "known_error": "In our tests on 74 crystals, none a known magnet or with a U, 83 quadrupole couplings lay typically 10% from the measured ones, but small ones can be far off, and in four salts with nearly degenerate d orbitals Fe's Mössbauer splittings were mostly 1.6 to 3 times too large."}, "notes": ["The gradients are for atoms at rest. Vzz is the tensor's principal value of largest size. A coupling is the size of eQVzz/h, for the isotope's tabulated quadrupole moment Q (Stone, IAEA, INDC(NDS)-0833, 2021). A site's number counts its element's sites in the structure's order.", "The gradients are those of the magnetic state, whose order, uneven filling of the orbitals or slight distortion can give a site a gradient or an asymmetry that the structure's symmetry forbids. Where it makes a site's atoms differ, the largest is given. An NQR line leaves out the hyperfine field of that order, which would split it.", "The remaining notes are on the crystal's structure and ground state.", "r²SCAN can give a metal moments that are too large, or that the real one lacks, and can choose the wrong order."], "caution": "Some of these results are doubtful; see the notes after them.", "values": {"sites": {"Sc": {"Vzz_1e21_V_per_m2": -0.9, "asymmetry": 0.0, "isotope": "45Sc", "quadrupole_coupling_size_MHz": 4.78, "highest_NQR_line_MHz": 1.02}, "Fe": {"Vzz_1e21_V_per_m2": 1.96, "asymmetry": 0.0}, "Ga1": {"Vzz_1e21_V_per_m2": 5.75, "asymmetry": 0.0, "Vzz_axis": "along c", "isotope": "69Ga", "quadrupole_coupling_size_MHz": 23.8, "highest_NQR_line_MHz": 11.9}, "Ga2": {"Vzz_1e21_V_per_m2": 11.5, "asymmetry": 0.54, "Vzz_axis": "at right angles to c", "isotope": "69Ga", "quadrupole_coupling_size_MHz": 47.6, "highest_NQR_line_MHz": 25.0}}}, "structure": {"cell": {"a": 4.131, "c": 6.645}, "sites": [["Sc", "1a", 0, 0, 0], ["Fe", "1b", 0, 0, 0.5], ["Ga", "1c", 0.5, 0.5, 0], ["Ga", "4i", 0, 0.5, 0.302]], "relaxed_in": "r²SCAN", "starting_structure": "a calculated one from the Materials Project"}, "ground_state": {"method": "r²SCAN", "program": "dft", "energy_above_hull_meV_per_atom": 0, "magnetic_order": "antiferromagnetic"}, "notes_on_the_results": {"notes": ["By Löwdin's projections, Ga1's p orbital along the axis of Vzz holds 0.63 electrons, and the two across it 0.77 each on average; Ga2's p orbital along the axis of Vzz holds 0.56 electrons, and the two across it 0.80 each on average. These counts move charge from anions to cations, so they compare only between sites with like neighbours, and to about 0.03 electron. In our tests such counts followed large changes of a gradient, but not always those of about 10%.", "At Sc and Fe, a coarser mesh of k-points may change the gradient by up to a quarter, or by 0.04 × 10²¹ V/m² where it is small."]}, "run_times": {"this_property": ["r²SCAN single point with electric field gradients, 2 runs (14 atoms, spin-polarised): 37 s (392 k-points) and 55 s (864 k-points) on 16 vCPUs (AMD EPYC).", "r²SCAN single point (14 atoms, 392 k-points, spin-polarised): 41 s on 16 vCPUs (AMD EPYC).", "Together these used 35 vCPU-minutes."]}}